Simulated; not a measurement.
{"title": "Co-reactant's ligand exchange, on hydroxylated α-Al₂O₃(0001), with 15.3 bridging OH per nm²: first AlEt₃ monomer binds at O–H and loses Et as C₂H₆; then the grafted group loses Et as C₂H₆ to another O–H; and in this step H₂O replaces the grafted group's Et with OH, releasing C₂H₆", "sort": "co-reactant's ligand exchange", "process": "Steps of this sort occur in a co-reactant's half-cycle of atomic layer deposition. These molecules and this surface are one of many combinations that were calculated for comparison, and need not be a working process.", "equation": "(O)₂AlEt* + H₂O → (O)₂Al(OH)* + C₂H₆", "notation": "A star marks what is bound to the surface. The atoms before a grafted atom count the surface's hydrogens that its ligands have taken, and it may be bonded to more. Et is ethyl.", "surface": "hydroxylated α-Al₂O₃(0001), with 15.3 bridging OH per nm², carrying the product of O–H* + AlEt₃ → O–AlEt₂* + C₂H₆, and then of O–H* + O–AlEt₂* → (O)₂AlEt* + C₂H₆. Its Al atom is bonded to two O and one OH of the face's own", "molecules": ["AlEt₃, triethylaluminium", "H₂O, water", "C₂H₆, ethane"], "series": [{"series": "on hydroxylated α-Al₂O₃(0001), with 15.3 bridging OH per nm²: first AlL₃ binds at O–H and loses L as HL; then the grafted group loses L as HL to another O–H; and in this step H₂O replaces the grafted group's L with OH, releasing HL", "what_changes": "the ligand L", "here": "Et"}, {"series": "on hydroxylated α-Al₂O₃(0001), with 15.3 bridging OH per nm²: H₂O replaces one Et of grafted AlEt₃ monomer", "what_changes": "the number of ligands lost to the surface before", "here": 2}], "method": {"slab": "The slab was cut from the bulk crystal, with 4 Al–O₃–Al layers, of which the lowest is held. Each outer Al was replaced by three H. Its back is bare and relaxed. The cell has r²SCAN+rVV10's own lattice constants. For this record DFT relaxed all but the 35 held atoms of the slab's 160 (Al₅₀C₂H₂₄O₈₄), in a periodic cell of 12.58 by 12.58 Å at 120° (1.37 nm²) that is 22.5 Å high.", "dft": "Plane-wave PAW DFT in our DFT code, with a cutoff of 540 eV (around which the plane waves fade out), the Γ point alone, Gaussian smearing of 0.01 eV and a dipole correction. Each gas is one molecule in a box, at the same cutoff. Structures were converged on r²SCAN+rVV10's own forces, to 0.03 eV/Å unless a doubt says otherwise, by our optimiser, in which a learned potential only chooses the next point. Each energy is then a single point with a search for lower electronic states, magnetic ones included. The values in HSE06-D3(BJ), rev-vdW-DF2, RPBE and ωB97M-V are such single points on r²SCAN+rVV10's structures, and not those methods' own minima or saddles. RPBE has no dispersion term, so can put a state that dispersion binds, as it does a large adsorbed molecule, far too high.", "search": "Paths were searched with the potential PET-MAD (PET-MAD-S 1.6, learned from r²SCAN without spin), with D3(BJ) added. From 4 choices of reacting atoms it relaxed 224 poses with the bonds half made, tried to climb from 32 of them to saddles, and drove the bonds from 20 other starts, and found 40 paths, repeats included. The choices were of these sorts: at the grafted Al, with the molecule's hydrogen going straight to the Et; at the grafted Al, with the molecule's proton passed on by an OH bonded to two Al; at the grafted Al, with the molecule's proton passed on by an OH bonded to three Al. A second learned potential made 168 further searches for saddles and relaxed 200 poses of the adsorbed gas. The path that is given began as the second potential's proposal. 8 of the lowest paths were then tried in DFT. The record gives one that runs downhill from the gas if there is one, and otherwise the lowest, preferring those without side reactions. Each saddle has a negative curvature in DFT, and was followed down on both sides. A lower path, or another reaction altogether, may exist. Any barrier between the gas and the path's start wasn't searched for in DFT.", "zero_point_terms": "They are harmonic, from the vibrations of 17 atoms at and around the reacting bonds, with all the others held. Each is for r²SCAN+rVV10's own states, and needn't suit a method whose value is between others.", "warnings": "The optimiser's points go through the program's interface for dynamics, which can warn of a trajectory's energy whenever the search jumps to an unrelated structure. A real change of electronic state at a given structure shows against its single point, and is then listed as a doubt."}, "known_errors": ["This sort of step missed our check against measurements. Against 4 measured apparent activation energies, of silanes with silica's OH and of water with Al–CH₃, with zero-point terms added, r²SCAN+rVV10 was off by 0.27 eV on average (31% of their mean size), and too low in 2. On the same structures the error was 0.26 eV (30%) in HSE06-D3(BJ), 0.28 eV (33%) in rev-vdW-DF2, 0.48 eV (56%) in RPBE. Of 5 differences over 0.3 eV between those cases, r²SCAN+rVV10 had the right sign in 3, and was off by 0.45 eV (55%) on average. One reference was measured in supercritical CO₂, and one is our slope through two measured rates. No barrier of a metal precursor, or on a nitride, was checked. As a rough test of energies, one molecule's ligand exchanges in r²SCAN+rVV10 released this share of a whole cycle's measured heat, which includes the film's condensation: 72% for Al₂O₃.", "In 97 random steps of this kind, searched with one potential, a second search with twice the tries found a path more than 0.1 eV lower, or one with no barrier, in 16, where barriers averaged 0.9 eV. Three slower ones hadn't ended, and neither search can find a mechanism that wasn't among its routes.", "On our structures, mostly of non-metals, VASP's single points repeated 133 of r²SCAN+rVV10's barriers to 0.008 eV on average (1% of their mean size), and 159 reaction energies to 0.012 eV (1%). A finer k-mesh moved such values by under 0.01 eV on average (under 1%), and by 0.17 eV at most.", "Energies are electronic ones, extrapolated to no smearing, with no zero-point, thermal or entropy terms and no spin–orbit coupling. They hold for this slab and coverage, and the slab's size wasn't varied for this case."], "reacting_bonds": {"site_and_mechanism": "at the grafted Al, with the molecule's proton passed on by an OH bonded to three Al", "bonds_to_form": ["Al153–O161", "H162–O122", "H141–C155"], "bonds_to_break": ["O161–H162", "O122–H141", "Al153–C155"]}, "outcome": "Three saddles were found on the path.", "values": [{"quantity": "barrier", "definition": "The energy of saddle 1 less that of the path's start. It's the path's largest rise from a minimum to a later saddle.", "eV": {"r²SCAN+rVV10": 1.04, "HSE06-D3(BJ)": 1.08, "rev-vdW-DF2": 1.02, "RPBE": 1.11, "ωB97M-V": 1.21}, "agreement": "The slab's 4 methods with dispersion span 0.19 eV, or 18% of r²SCAN+rVV10's value.", "zero_point_term_to_add_eV": {"r²SCAN+rVV10": -0.12}}, {"quantity": "saddle's energy from the gas", "definition": "The energy of saddle 1 less that of the reactants apart. It's negative where the saddle lies below the gas's level.", "eV": {"r²SCAN+rVV10": 0.37, "HSE06-D3(BJ)": 0.45, "rev-vdW-DF2": 0.4, "RPBE": 0.84, "ωB97M-V": 0.59}, "agreement": "The slab's 4 methods with dispersion agree on the sign, and span 0.22 eV, or 59% of r²SCAN+rVV10's value. RPBE, without dispersion, has the same sign as r²SCAN+rVV10.", "zero_point_term_to_add_eV": {"r²SCAN+rVV10": -0.02}}, {"quantity": "reverse barrier", "definition": "The energy of saddle 1 less that of the path's end. It's the largest such rise on the way back from the path's end.", "eV": {"r²SCAN+rVV10": 2.21, "HSE06-D3(BJ)": 2.19, "rev-vdW-DF2": 2.12, "RPBE": 2.32, "ωB97M-V": 2.38}, "agreement": "The slab's 4 methods with dispersion span 0.26 eV, or 12% of r²SCAN+rVV10's value.", "zero_point_term_to_add_eV": {"r²SCAN+rVV10": -0.12}}, {"quantity": "adsorption energy", "definition": "The energy of the path's start less that of the reactants apart. It's negative where the gas binds, before it reacts. Only places near the reacting sites were searched.", "eV": {"r²SCAN+rVV10": -0.67, "HSE06-D3(BJ)": -0.63, "rev-vdW-DF2": -0.62, "RPBE": -0.26, "ωB97M-V": -0.61}, "agreement": "The slab's 4 methods with dispersion agree on the sign, and span 0.06 eV, or 9% of r²SCAN+rVV10's value. RPBE, without dispersion, has the same sign as r²SCAN+rVV10.", "zero_point_term_to_add_eV": {"r²SCAN+rVV10": 0.1}}, {"quantity": "reaction energy", "definition": "The energy of the products apart less that of the reactants apart. It's negative where the step releases energy. The surface after was relaxed from this path's end, and may not be in its lowest form.", "eV": {"r²SCAN+rVV10": -1.58, "HSE06-D3(BJ)": -1.45, "rev-vdW-DF2": -1.5, "RPBE": -1.63, "ωB97M-V": -1.52}, "agreement": "The slab's 4 methods with dispersion agree on the sign, and span 0.13 eV, or 8% of r²SCAN+rVV10's value. RPBE, without dispersion, has the same sign as r²SCAN+rVV10.", "zero_point_term_to_add_eV": {"r²SCAN+rVV10": 0.06}}, {"quantity": "reaction energy before anything leaves", "definition": "The energy of the path's end less that of the reactants apart.", "eV": {"r²SCAN+rVV10": -1.84, "HSE06-D3(BJ)": -1.74, "rev-vdW-DF2": -1.73, "RPBE": -1.48, "ωB97M-V": -1.79}, "agreement": "The slab's 4 methods with dispersion agree on the sign, and span 0.11 eV, or 6% of r²SCAN+rVV10's value. RPBE, without dispersion, has the same sign as r²SCAN+rVV10.", "zero_point_term_to_add_eV": {"r²SCAN+rVV10": 0.1}}, {"quantity": "desorption energy of what leaves", "definition": "The energy of the products apart less that of the path's end. It includes the surface's relaxation afterwards, and no barrier to it was searched for.", "eV": {"r²SCAN+rVV10": 0.26, "HSE06-D3(BJ)": 0.29, "rev-vdW-DF2": 0.22, "RPBE": -0.15, "ωB97M-V": 0.27}, "agreement": "The slab's 4 methods with dispersion agree on the sign, and span 0.07 eV, or 27% of r²SCAN+rVV10's value. RPBE, without dispersion, has the opposite sign to r²SCAN+rVV10.", "zero_point_term_to_add_eV": {"r²SCAN+rVV10": -0.03}}], "rate_constants": {"about": "log₁₀ of rates in s⁻¹ over one saddle at one site, by harmonic transition-state theory. Each takes its method's energies, and r²SCAN+rVV10's quantum vibrations of the atoms that the zero-point terms cover, with those under 50 cm⁻¹ raised to that. The spread is that of the methods with dispersion. It isn't the whole error, since tunnelling, other paths, anharmonic motion and the other atoms' entropy are left out. None is given where a barrier is too low for the theory, or from a molecule that the method binds by under 3kT. They haven't been checked against measurements, and aren't rates of growth or etching.", "tables": [{"of": "From the gas over saddle 1. It's for a free site and an ideal gas at 1 Torr, and holds while adsorbed molecules mostly desorb again. None is given where they would mostly fill the site.", "rates": [{"celsius": 100, "log10_per_second": {"r²SCAN+rVV10": -1.9, "HSE06-D3(BJ)": -3.0, "rev-vdW-DF2": -2.3, "RPBE": -8.3, "ωB97M-V": -5.0}, "spread_in_decades": 3.1}, {"celsius": 200, "log10_per_second": {"r²SCAN+rVV10": -1.0, "HSE06-D3(BJ)": -1.8, "rev-vdW-DF2": -1.2, "RPBE": -5.9, "ωB97M-V": -3.3}, "spread_in_decades": 2.3}, {"celsius": 300, "log10_per_second": {"r²SCAN+rVV10": -0.3, "HSE06-D3(BJ)": -1.0, "rev-vdW-DF2": -0.5, "RPBE": -4.4, "ωB97M-V": -2.2}, "spread_in_decades": 1.9}, {"celsius": 400, "log10_per_second": {"r²SCAN+rVV10": 0.2, "HSE06-D3(BJ)": -0.4, "rev-vdW-DF2": 0.0, "RPBE": -3.3, "ωB97M-V": -1.5}, "spread_in_decades": 1.7}]}, {"of": "From the path's start over saddle 1. The molecule can desorb instead, so this doesn't rank gases by how readily they react.", "rates": [{"celsius": 100, "log10_per_second": {"r²SCAN+rVV10": 0.2, "HSE06-D3(BJ)": -0.3, "rev-vdW-DF2": 0.5, "RPBE": -0.6, "ωB97M-V": -2.0}, "spread_in_decades": 2.5}, {"celsius": 200, "log10_per_second": {"r²SCAN+rVV10": 2.9, "HSE06-D3(BJ)": 2.5, "rev-vdW-DF2": 3.2, "RPBE": 2.2, "ωB97M-V": 1.2}, "spread_in_decades": 2.0}, {"celsius": 300, "log10_per_second": {"r²SCAN+rVV10": 4.7, "HSE06-D3(BJ)": 4.3, "rev-vdW-DF2": 4.9, "RPBE": 4.1, "ωB97M-V": 3.2}, "spread_in_decades": 1.7}, {"celsius": 400, "log10_per_second": {"r²SCAN+rVV10": 5.9, "HSE06-D3(BJ)": 5.6, "rev-vdW-DF2": 6.1, "RPBE": null, "ωB97M-V": 4.7}, "spread_in_decades": 1.4}]}, {"of": "Backwards from the path's end over saddle 1. The molecule can desorb instead, so this doesn't rank gases by how readily they react.", "rates": [{"celsius": 100, "log10_per_second": {"r²SCAN+rVV10": -16.5, "HSE06-D3(BJ)": -16.2, "rev-vdW-DF2": -15.3, "RPBE": null, "ωB97M-V": -18.8}, "spread_in_decades": 3.5}, {"celsius": 200, "log10_per_second": {"r²SCAN+rVV10": -10.5, "HSE06-D3(BJ)": -10.3, "rev-vdW-DF2": -9.5, "RPBE": null, "ωB97M-V": -12.3}, "spread_in_decades": 2.8}, {"celsius": 300, "log10_per_second": {"r²SCAN+rVV10": -6.6, "HSE06-D3(BJ)": -6.4, "rev-vdW-DF2": -5.8, "RPBE": null, "ωB97M-V": -8.1}, "spread_in_decades": 2.3}, {"celsius": 400, "log10_per_second": {"r²SCAN+rVV10": -3.9, "HSE06-D3(BJ)": -3.7, "rev-vdW-DF2": -3.2, "RPBE": null, "ωB97M-V": -5.2}, "spread_in_decades": 2.0}]}]}, "notes": ["Where two minima follow each other on the path, the saddle between them wasn't located. They can differ in conformation or in bonding.", "A separate search over sites and conformers found no product of this equation alone that lies more than 0.05 eV below this path's."], "states": {"about": "All of these are r²SCAN+rVV10's, unless a key names another method. An atom's number is its place in the cell, and a bonded neighbour is any atom within about 1.3 times the sum of the covalent radii, which at a saddle can be a mere contact. Energies count from the surface before the step, with any arriving gas far away. An imaginary wavenumber is from DFT's curvature along a direction that the optimiser's model gave, so its size is a lower limit. Stiff vibrations are the harmonic ones above 1300 cm⁻¹, of the atoms around the reacting bonds alone. A slab's gap and edges are those of the whole thin slab at its k-points, surface states and underside included, so they aren't the material's own. Where a molecule has no bound empty level, its LUMO is a state of its box. The dipole is the whole cell's, and is positive where its positive end is on top.", "in_order": [{"state": "the surface before the step", "is": "a minimum", "lengths_Å": {"H141–C155": 2.86, "O122–H141": 0.97, "Al153–C155": 1.97}, "bonded_neighbours_Å": {"O122": "H141 0.97, Al153 1.88, Al108 1.90, Al101 2.13", "H141": "O122 0.97", "Al153": "O114 1.73, O133 1.74, O122 1.88, C155 1.97", "C155": "H159 1.10, H160 1.10, C154 1.54, Al153 1.97"}, "bader_charges_e": {"O122": -1.5, "H141": 0.6, "Al153": 2.52, "C155": -0.63}, "gap_eV": {"r²SCAN+rVV10": 4.88, "HSE06-D3(BJ)": 5.49}, "band_edges_from_the_vacuum_eV": {"r²SCAN+rVV10": {"highest_filled": -5.65, "lowest_empty": -0.78}, "HSE06-D3(BJ)": {"highest_filled": -6.32, "lowest_empty": -0.83}}, "dipole_e_Å": 0.56}, {"state": "the arriving gas", "is": "a molecule of H₂O", "lengths_Å": {"O161–H162": 0.96}, "stiff_vibrations_per_cm": [1642, 3811, 3913], "bonded_neighbours_Å": {"O161": "H162 0.96, H163 0.96", "H162": "O161 0.96"}, "bader_charges_e": {"O161": -1.13, "H162": 0.57}, "homo_lumo_gap_eV": {"r²SCAN+rVV10": 7.22, "HSE06-D3(BJ)": 7.97}}, {"state": "the path's start", "is": "a minimum", "energy_eV": -0.67, "lengths_Å": {"Al153–O161": 3.75, "H162–O122": 5.02, "H141–C155": 2.9, "O161–H162": 0.96, "O122–H141": 0.96, "Al153–C155": 1.97}, "bonded_neighbours_Å": {"O122": "H141 0.96, Al153 1.89, Al108 1.91, Al101 2.13", "H141": "O122 0.96", "Al153": "O114 1.73, O133 1.74, O122 1.89, C155 1.97", "C155": "H160 1.10, H159 1.10, C154 1.54, Al153 1.97", "O161": "H162 0.96, H163 0.99", "H162": "O161 0.96"}, "bader_charges_e": {"O122": -1.5, "H141": 0.6, "Al153": 2.52, "C155": -0.64, "O161": -1.22, "H162": 0.57, "sum over the atoms from the gas": -0.02}, "gap_eV": {"r²SCAN+rVV10": 4.93, "HSE06-D3(BJ)": 5.56}, "dipole_e_Å": 0.41}, {"state": "saddle 1", "is": "a saddle", "energy_eV": 0.37, "lengths_Å": {"Al153–O161": 3.81, "H162–O122": 4.98, "H141–C155": 1.49, "O161–H162": 0.96, "O122–H141": 1.22, "Al153–C155": 2.11}, "angles_deg": {"H162–O161–Al153": 66, "C155–Al153–O161": 76, "O161–H162–O122": 114, "H141–O122–H162": 48, "O122–H141–C155": 152, "Al153–C155–H141": 55}, "imaginary_wavenumber_per_cm": 1297, "bonded_neighbours_Å": {"O122": "H141 1.22, Al153 1.79, Al108 1.85, Al101 1.98", "H141": "O122 1.22, Al153 1.75", "Al153": "O114 1.70, O133 1.71, O122 1.79, H141 1.75, C155 2.11", "C155": "H159 1.10, H160 1.11, C154 1.53, Al153 2.11", "O161": "H162 0.96, H163 0.99", "H162": "O161 0.96"}, "bader_charges_e": {"O122": -1.58, "H141": 0.45, "Al153": 2.55, "C155": -0.57, "O161": -1.21, "H162": 0.56}, "gap_eV": {"r²SCAN+rVV10": 5.1, "HSE06-D3(BJ)": 5.79}, "dipole_e_Å": 0.62}, {"state": "intermediate 1", "is": "a minimum", "energy_eV": -0.97, "lengths_Å": {"Al153–O161": 3.94, "H162–O122": 3.98, "H141–C155": 1.09, "O161–H162": 0.97, "O122–H141": 2.86, "Al153–C155": 3.81}, "bonded_neighbours_Å": {"O122": "Al153 1.73, Al108 1.79, Al101 1.88", "H141": "C155 1.09", "Al153": "O122 1.73, O114 1.74, O133 1.74, O86 2.24, O79 2.25, O93 2.26", "C155": "H159 1.09, H141 1.09, H160 1.09, C154 1.52", "O161": "H162 0.97, H163 0.97", "H162": "O161 0.97"}, "bader_charges_e": {"O122": -1.71, "H141": -0.02, "Al153": 2.57, "C155": 0.04, "O161": -1.21, "H162": 0.59}, "gap_eV": {"r²SCAN+rVV10": 5.4, "HSE06-D3(BJ)": 6.22}, "dipole_e_Å": 0.07, "other_bonds_since_the_reactants": "O79–Al153, O86–Al153 and O93–Al153 formed"}, {"state": "intermediate 2", "is": "a minimum", "energy_eV": -0.97, "lengths_Å": {"Al153–O161": 3.96, "H162–O122": 1.97, "H141–C155": 1.09, "O161–H162": 0.97, "O122–H141": 3.77, "Al153–C155": 5.91}, "other_bonds_since_the_reactants": "O79–Al153, O86–Al153 and O93–Al153 formed"}, {"state": "saddle 2", "is": "a saddle", "energy_eV": -0.75, "lengths_Å": {"Al153–O161": 2.86, "H162–O122": 1.91, "H141–C155": 1.09, "O161–H162": 0.97, "O122–H141": 3.61, "Al153–C155": 5.21}, "angles_deg": {"H162–O161–Al153": 60, "C155–Al153–O161": 43, "O161–H162–O122": 144, "H141–O122–H162": 67, "O122–H141–C155": 111, "Al153–C155–H141": 56}, "imaginary_wavenumber_per_cm": 133, "bonded_neighbours_Å": {"O122": "Al153 1.72, Al108 1.80, Al101 1.90", "H141": "C155 1.09", "Al153": "O114 1.71, O133 1.72, O122 1.72, O86 2.39, O79 2.39", "C155": "H160 1.09, H141 1.09, H159 1.09, C154 1.52", "O161": "H163 0.96, H162 0.97", "H162": "O161 0.97"}, "bader_charges_e": {"O122": -1.71, "H141": -0.01, "Al153": 2.56, "C155": 0.04, "O161": -1.21, "H162": 0.6}, "gap_eV": {"r²SCAN+rVV10": 5.4, "HSE06-D3(BJ)": 6.19}, "dipole_e_Å": 0.18, "other_bonds_since_the_reactants": "O79–Al153 and O86–Al153 formed"}, {"state": "intermediate 3", "is": "a minimum", "energy_eV": -1.24, "lengths_Å": {"Al153–O161": 1.97, "H162–O122": 2.29, "H141–C155": 1.09, "O161–H162": 0.97, "O122–H141": 3.44, "Al153–C155": 4.71}}, {"state": "intermediate 4", "is": "a minimum", "energy_eV": -1.32, "lengths_Å": {"Al153–O161": 1.96, "H162–O122": 2.6, "H141–C155": 1.09, "O161–H162": 0.97, "O122–H141": 3.72, "Al153–C155": 4.28}, "bonded_neighbours_Å": {"O122": "Al153 1.71, Al108 1.80, Al101 1.92", "H141": "C155 1.09", "Al153": "O122 1.71, O114 1.71, O133 1.71, O161 1.96", "C155": "H141 1.09, H159 1.09, H160 1.10, C154 1.52", "O161": "H162 0.97, H163 0.97, Al153 1.96", "H162": "O161 0.97"}, "bader_charges_e": {"O122": -1.71, "H141": 0.01, "Al153": 2.57, "C155": 0.04, "O161": -1.27, "H162": 0.63}, "gap_eV": {"r²SCAN+rVV10": 4.65, "HSE06-D3(BJ)": 5.31}, "dipole_e_Å": 1.07}, {"state": "saddle 3", "is": "a saddle", "energy_eV": -1.07, "lengths_Å": {"Al153–O161": 1.89, "H162–O122": 1.31, "H141–C155": 1.09, "O161–H162": 1.17, "O122–H141": 3.86, "Al153–C155": 4.91}, "angles_deg": {"H162–O161–Al153": 72, "C155–Al153–O161": 39, "O161–H162–O122": 137, "H141–O122–H162": 62, "O122–H141–C155": 104, "Al153–C155–H141": 68}, "imaginary_wavenumber_per_cm": 873, "bonded_neighbours_Å": {"O122": "Al153 1.78, Al108 1.83, Al101 1.96", "H141": "C155 1.09", "Al153": "O114 1.70, O133 1.71, O122 1.78, O161 1.89, H162 1.88", "C155": "H160 1.09, H159 1.09, H141 1.09, C154 1.52", "O161": "H163 0.96, H162 1.17, Al153 1.89", "H162": "O161 1.17, Al153 1.88"}, "bader_charges_e": {"O122": -1.62, "H141": -0.01, "Al153": 2.57, "C155": 0.04, "O161": -1.33, "H162": 0.62}, "gap_eV": {"r²SCAN+rVV10": 4.95, "HSE06-D3(BJ)": 5.63}, "dipole_e_Å": 0.78}, {"state": "the path's end", "is": "a minimum", "energy_eV": -1.84, "lengths_Å": {"Al153–O161": 1.73, "H162–O122": 0.97, "H141–C155": 1.09, "O161–H162": 2.61, "O122–H141": 3.72, "Al153–C155": 4.5}, "bonded_neighbours_Å": {"O122": "H162 0.97, Al153 1.86, Al108 1.90, Al101 2.12", "H141": "C155 1.09", "Al153": "O114 1.72, O161 1.73, O133 1.73, O122 1.86", "C155": "H159 1.09, H141 1.09, H160 1.09, C154 1.52", "O161": "H163 0.96, Al153 1.73", "H162": "O122 0.97"}, "bader_charges_e": {"O122": -1.5, "H141": -0.02, "Al153": 2.58, "C155": 0.03, "O161": -1.43, "H162": 0.61}, "gap_eV": {"r²SCAN+rVV10": 5.18, "HSE06-D3(BJ)": 5.91}, "dipole_e_Å": 0.52}, {"state": "the surface after the step", "is": "a minimum", "lengths_Å": {"Al153–O161": 1.73, "H162–O122": 0.97, "O161–H162": 2.61}, "stiff_vibrations_per_cm": [3768, 3927], "bonded_neighbours_Å": {"O122": "H162 0.97, Al153 1.86, Al108 1.90, Al101 2.11", "Al153": "O114 1.72, O161 1.73, O133 1.73, O122 1.86", "O161": "H163 0.95, Al153 1.73", "H162": "O122 0.97"}, "bader_charges_e": {"O122": -1.5, "Al153": 2.58, "O161": -1.44, "H162": 0.61}, "gap_eV": {"r²SCAN+rVV10": 5.16, "HSE06-D3(BJ)": 5.88}, "band_edges_from_the_vacuum_eV": {"r²SCAN+rVV10": {"highest_filled": -5.96, "lowest_empty": -0.8}, "HSE06-D3(BJ)": {"highest_filled": -6.72, "lowest_empty": -0.84}}, "dipole_e_Å": 0.54}, {"state": "the leaving gas", "is": "a molecule of C₂H₆", "lengths_Å": {"H141–C155": 1.09}, "bonded_neighbours_Å": {"H141": "C155 1.09", "C155": "H141 1.09, H159 1.09, H160 1.09, C154 1.52"}, "bader_charges_e": {"H141": -0.02, "C155": 0.06}, "homo_lumo_gap_eV": {"r²SCAN+rVV10": 8.37, "HSE06-D3(BJ)": 8.77}}]}, "structures": {"about": "Positions in Å of the reacting groups and the atoms that hold them, with the vacuum along +z. The slab is periodic in its plane, so two bonded atoms may be printed a cell apart. The minima and saddles are r²SCAN+rVV10's.", "the path's start": "O79 -1.51 7.91 10.48; O86 0.20 5.62 10.45; Al101 0.95 9.87 11.32; Al108 -1.85 9.36 11.69; O114 1.52 6.67 12.58; O122 -0.31 8.87 12.71; O133 -1.31 6.22 12.61; H141 -0.25 9.49 13.44; Al153 0.01 7.11 13.31; C154 1.32 7.89 15.83; C155 0.03 7.27 15.28; H156 2.21 7.35 15.48; H157 1.45 8.92 15.47; H158 1.36 7.92 16.92; H159 -0.83 7.85 15.64; H160 -0.12 6.27 15.72; O161 1.94 4.35 14.97; H162 1.81 5.20 15.40; H163 2.53 4.55 14.21", "saddle 1": "O79 -1.52 7.90 10.48; O86 0.21 5.63 10.46; Al101 0.91 9.87 11.37; Al108 -1.83 9.37 11.71; O114 1.57 6.67 12.61; O122 -0.29 8.91 12.62; O133 -1.32 6.19 12.64; H141 -0.20 8.75 13.82; Al153 0.01 7.19 13.04; C154 1.31 8.29 15.67; C155 -0.02 7.90 15.04; H156 2.15 7.79 15.16; H157 1.50 9.36 15.57; H158 1.37 8.04 16.73; H159 -0.86 8.40 15.54; H160 -0.23 6.83 15.25; O161 1.95 4.56 15.00; H162 1.96 5.44 15.39; H163 2.53 4.65 14.20", "saddle 2": "O79 -1.47 7.86 10.51; O86 0.21 5.70 10.52; Al101 0.89 9.88 11.43; Al108 -1.81 9.40 11.75; O114 1.57 6.68 12.60; O122 -0.28 8.94 12.59; O133 -1.34 6.19 12.61; H141 -2.86 9.93 14.91; Al153 -0.02 7.25 12.32; C154 -1.80 11.59 15.81; C155 -2.42 10.20 15.87; H156 -1.04 11.65 15.03; H157 -2.56 12.36 15.59; H158 -1.34 11.87 16.76; H159 -3.20 10.15 16.64; H160 -1.67 9.45 16.11; O161 0.35 7.92 15.07; H162 0.18 8.62 14.42; H163 1.21 7.58 14.80", "saddle 3": "O79 -1.52 7.89 10.48; O86 0.21 5.63 10.47; Al101 0.90 9.87 11.38; Al108 -1.82 9.37 11.71; O114 1.56 6.66 12.61; O122 -0.29 8.92 12.61; O133 -1.31 6.19 12.65; H141 -3.28 9.84 14.87; Al153 0.01 7.21 13.01; C154 -2.13 11.37 15.88; C155 -2.83 10.02 15.85; H156 -1.36 11.43 15.10; H157 -2.83 12.19 15.71; H158 -1.65 11.55 16.84; H159 -3.62 9.97 16.60; H160 -2.13 9.21 16.04; O161 -0.02 8.02 14.71; H162 -0.13 8.86 13.91; H163 0.84 8.09 15.14", "the path's end": "O79 -1.51 7.91 10.48; O86 0.21 5.62 10.45; Al101 0.94 9.88 11.32; Al108 -1.85 9.36 11.68; O114 1.52 6.67 12.59; O122 -0.32 8.88 12.69; O133 -1.30 6.22 12.61; H141 -2.99 10.01 15.01; Al153 0.01 7.13 13.27; C154 -1.43 11.27 15.83; C155 -2.30 10.01 15.85; H156 -0.88 11.35 14.89; H157 -2.04 12.17 15.92; H158 -0.71 11.27 16.65; H159 -2.88 9.95 16.77; H160 -1.68 9.11 15.78; O161 -0.10 7.33 14.98; H162 -0.27 9.45 13.47; H163 0.68 7.35 15.53"}, "run_times": ["search for the lowest product with the learned potential PET-MAD and D3(BJ), 3 runs (163 to 176 atoms): 386 to 635 s each on 16 vCPUs (AMD EPYC, Intel Xeon).", "first guesses at the step's saddles with the learned potential PET-MAD and D3(BJ), 3 runs (163 to 176 atoms): 555 to 716 s each on 16 vCPUs (AMD EPYC, Intel Xeon).", "relaxations with a learned potential, and not DFT, 4 runs (155 to 168 atoms): 11 to 65 s each on one shared H100.", "checks of the proposed structures with the learned potential PET-MAD and D3(BJ), 4 runs (163 to 176 atoms): 42 to 180 s each on 8 vCPUs (AMD EPYC, Intel Xeon).", "r²SCAN+rVV10 relaxation in our DFT code, with the learned potential PET-MAD choosing the steps, 23 runs (154 to 168 atoms): 35 to 183 s each on 16 vCPUs (AMD EPYC, Intel Xeon).", "r²SCAN+rVV10 single point in our DFT code, with a search for lower electronic states, 32 runs (154 to 168 atoms): 39 to 192 s each on 16 vCPUs (AMD EPYC, Intel Xeon).", "r²SCAN+rVV10 relaxation of a molecule in our DFT code, with the learned potential PET-MAD choosing the steps, 4 runs (3 to 22 atoms): 12 to 64 s each on 8 vCPUs (AMD EPYC, Intel Xeon).", "r²SCAN+rVV10 single point of a molecule in our DFT code, with a search for lower electronic states, 4 runs (3 to 22 atoms): 15 to 40 s each on 8 vCPUs (AMD EPYC, Intel Xeon).", "relaxations with the learned potential PET-MAD and D3(BJ), 3 runs (155 to 168 atoms): 106 to 356 s each on 16 vCPUs (AMD EPYC, Intel Xeon).", "search for the step's paths with the learned potential PET-MAD and D3(BJ) (163 atoms): 5,572 s on 16 vCPUs (Intel Xeon).", "searches for saddles and their ends with a learned potential, and not DFT, 3 runs (163 atoms): 24 to 516 s each on one shared H100.", "turning groups about their bonds, with no energies: 2 s on 4 vCPUs (AMD EPYC).", "r²SCAN+rVV10 search for saddles and their ends in our DFT code, with the learned potential PET-MAD choosing the steps (163 atoms): 2,250 s on 16 vCPUs (Intel Xeon).", "rev-vdW-DF2 single point of a molecule in our DFT code, with a search for lower electronic states, 2 runs (3 to 8 atoms): 11 to 12 s each on 8 vCPUs (AMD EPYC).", "RPBE single point of a molecule in our DFT code, with a search for lower electronic states, 2 runs (3 to 8 atoms): 6 to 7 s each on 8 vCPUs (AMD EPYC).", "HSE06-D3(BJ) single point of a molecule in our DFT code, with a search for lower electronic states, 2 runs (3 to 8 atoms): 12 to 20 s each on 8 vCPUs (AMD EPYC).", "ωB97M-V single point of a molecule in our DFT code, with a search for lower electronic states, 2 runs (3 to 8 atoms): 33 to 34 s each on 8 vCPUs (AMD EPYC).", "rev-vdW-DF2 single point in our DFT code, with a search for lower electronic states (160 atoms): 130 s on 16 vCPUs (Intel Xeon).", "RPBE single point in our DFT code, with a search for lower electronic states (160 atoms): 109 s on 16 vCPUs (Intel Xeon).", "HSE06-D3(BJ) single point in our DFT code, with a search for lower electronic states (160 atoms): 14 s on one H100.", "ωB97M-V single point in our DFT code, with a search for lower electronic states (160 atoms): 21 s on one H100.", "rev-vdW-DF2 single points on 8 structures in our DFT code, with a search for lower electronic states (163 atoms): 540 s on 16 vCPUs (Intel Xeon).", "RPBE single points on 8 structures in our DFT code, with a search for lower electronic states (163 atoms): 238 s on 16 vCPUs (AMD EPYC).", "HSE06-D3(BJ) single points on 8 structures in our DFT code, with a search for lower electronic states (163 atoms): 105 s on one H100.", "ωB97M-V single points on 8 structures in our DFT code, with a search for lower electronic states (163 atoms): 170 s on one H100.", "r²SCAN+rVV10 force constants by finite differences in our DFT code, 9 runs (155 to 163 atoms): 506 to 1,898 s each on 16 vCPUs (AMD EPYC, Intel Xeon).", "r²SCAN+rVV10 force constants by finite differences in our DFT code, 2 runs (3 to 8 atoms): 35 to 101 s each on 8 vCPUs (AMD EPYC)."]}